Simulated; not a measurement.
{"formula": "Ca2Pt6GeAs", "space_group": "Pmmn", "property": "electric field gradients and quadrupole couplings", "method": {"name": "r²SCAN", "program": "dft", "known_error": "In our tests on 74 crystals, 83 quadrupole couplings of various elements lay typically 10% from the measured ones, and within 25% four times in five, though small ones can be far off."}, "notes": ["The gradients are for atoms at rest. Vzz is the tensor's principal value of largest size. A coupling is the size of eQVzz/h, for the isotope's tabulated quadrupole moment Q (Stone, IAEA, INDC(NDS)-0833, 2021). A site's number counts its element's sites in the structure's order.", "Spin–orbit coupling is left out, which can move the gradients at and beside Pt. In our tests it moved some heavy elements' by next to nothing, and Bi's in Bi₂Se₃ by over half."], "caution": "Some of these results are doubtful; see the notes after them.", "structure": {"origin_choice": 2, "cell": {"a": 5.537, "b": 8.514, "c": 8.332}, "sites": [["Ca", "4e", 0.25, 0.5061, 0.2234], ["Pt", "4e", 0.25, 0.5024, 0.61], ["Pt", "4f", 0.0061, 0.25, 0.007], ["Pt", "4f", 0.4999, 0.25, 0.5083], ["Ge", "2a", 0.25, 0.25, 0.7631], ["As", "2b", 0.25, 0.75, 0.7603]], "relaxed_in": "r²SCAN", "starting_structure": "a calculated one from the Alexandria database"}, "values": {"sites": {"Ca": {"Vzz_1e21_V_per_m2": 0.59, "asymmetry": 0.69, "isotope": "43Ca", "quadrupole_coupling_size_MHz": 0.585, "highest_NQR_line_MHz": 0.119}, "Pt1": {"Vzz_1e21_V_per_m2": null}, "Pt2": {"Vzz_1e21_V_per_m2": null}, "Pt3": {"Vzz_1e21_V_per_m2": null}, "Ge": {"Vzz_1e21_V_per_m2": -7.57, "asymmetry": 0.09, "isotope": "73Ge", "quadrupole_coupling_size_MHz": 35.9, "highest_NQR_line_MHz": 5.98}, "As": {"Vzz_1e21_V_per_m2": -2.72, "asymmetry": 0.19, "Vzz_axis": "along a", "isotope": "75As", "quadrupole_coupling_size_MHz": 20.4, "highest_NQR_line_MHz": 10.3}}}, "ground_state": {"method": "r²SCAN", "program": "dft", "energy_above_hull_meV_per_atom": 60, "magnetic_order": "none"}, "notes_on_the_results": {"notes": ["In 10²¹ V/m², Vzz comes out as −20.4 (asymmetry 0.52) at Pt1, −25.0 (asymmetry 0.88) at Pt2 and +16.9 (asymmetry 0.17) at Pt3. That isn't given as a value, since it's what is left of large parts that cancel, on which our codes have disagreed.", "At As, a coarser mesh of k-points changes the gradient by 13%.", "By Löwdin's projections, As's p orbital along the axis of Vzz holds 1.25 electrons, and the two across it 1.18 each on average. These counts move charge from anions to cations, so they compare only between sites with like neighbours, and to about 0.03 electron. In our tests an imbalance of under 0.2 electron followed the gradient poorly.", "At Ca and Ge, a coarser mesh of k-points may change the gradient by up to a quarter, or by 0.04 × 10²¹ V/m² where it is small.", "Where the asymmetry is near 1, Vzz's sign and axis say little."]}, "run_times": {"this_property": ["r²SCAN single point with electric field gradients, 2 runs (20 atoms): 56 s (250 k-points) and 83 s (504 k-points) on 16 vCPUs (Intel Xeon).", "r²SCAN single point (20 atoms, 250 k-points): 67 s on 16 vCPUs (Intel Xeon).", "Together these used 55 vCPU-minutes."]}}